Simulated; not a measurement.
{"formula": "TaSnSb", "space_group": "Fddd", "property": "Mössbauer parameters", "of": {"nucleus": "119Sn"}, "method": {"name": "r²SCAN", "program": "dft", "known_error": "In our tests its isomer shifts missed 27 measured ones by 0.12 mm/s on average, and its splittings were typically a quarter off, and too large for tin(II)."}, "notes": ["The parameters are for atoms at rest. Velocities are for the γ ray of 23.87 keV. The splitting has the sign of eQVzz, for the excited level's tabulated quadrupole moment Q of −132 mb (Stone, IAEA, INDC(NDS)-0833, 2021).", "The isomer shift is against CaSnO₃ or SnO₂, from the density at the nucleus by a straight line that is fitted to the measured shifts of 27 sites. How well it ranks similar crystals hasn't been tested.", "Spin–orbit coupling is left out, which can move the gradients at and beside Ta, Sn and Sb. In our tests it moved some heavy elements' by next to nothing, and Bi's in Bi₂Se₃ by over half.", "The remaining notes are on the crystal's structure and ground state.", "r²SCAN puts grey tin, the reference for Sn, about 0.1 eV per atom too far below white tin, the metal (against the real difference in Mehl et al., arXiv:2010.07168). So a metal's formation energy can be about 0.1 eV too high for each Sn atom, as our fit to measured intermetallics also finds, with a wide scatter. That changes its energy above the hull only where elemental Sn is a competing phase."], "values": {"sites": {"Sn": {"isomer_shift_mm_per_s": 2.01, "quadrupole_splitting_mm_per_s": 2.04, "Vzz_1e21_V_per_m2": -24.1, "asymmetry": 0.38, "Vzz_axis": "at 21° to its shortest bond (to Ta)"}}}, "structure": {"origin_choice": 2, "cell": {"a": 5.524, "b": 9.858, "c": 19.448}, "sites": [["Ta", "16g", 0.125, 0.125, 0.2515], ["Sn", "16f", 0.125, 0.2937, 0.125], ["Sb", "16g", 0.125, 0.125, 0.5504]], "relaxed_in": "r²SCAN", "starting_structure": "a calculated one from the Alexandria database"}, "ground_state": {"method": "r²SCAN", "program": "dft", "energy_above_hull_meV_per_atom": 55, "magnetic_order": "none"}, "notes_on_the_results": {"notes": ["By Löwdin's projections, Sn's valence shell holds 1.44 s and 2.67 p electrons, of which the p orbital along the axis of Vzz holds 1.05 electrons, and the two across it 0.81 each on average. These counts move charge from anions to cations, so they compare only between sites with like neighbours, and to about 0.03 electron. In our tests such counts followed large changes of a gradient, but not always those of about 10%. In a few test crystals an s electron was worth about +3.6 mm/s of shift, and a p electron −0.4."]}, "run_times": {"this_property": ["r²SCAN single point with electric field gradients (12 atoms, 768 k-points): 16 s on 16 vCPUs (AMD EPYC).", "r²SCAN single point with electric field gradients (12 atoms, 324 k-points): 34 s on 4 vCPUs (AMD EPYC).", "r²SCAN single point (12 atoms, 324 k-points): 43 s on 4 vCPUs (AMD EPYC).", "Together these used 9.4 vCPU-minutes."]}}